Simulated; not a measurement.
{"formula": "K6InF12", "space_group": "R-3", "property": "refractive index and optical absorption", "method": {"name": "r²SCAN by independent particles, moved to HSE06's gap, without excitons, local fields, phonons or spin–orbit coupling", "program": "dft", "known_error": "We have no test on magnets, and in our tests on 54 other crystals with direct gaps over 1.2 eV, it missed the refractive index measured below the gap by 3% on average."}, "notes": ["Spin–orbit coupling, which is left out, may change the gap and this spectrum.", "The onsets share the error of HSE06's gap. We have no test on such magnets, and in our tests on 44 magnetic insulators of 3d metals HSE06 missed the measured gap by 0.7 eV on average.", "Coordinates of k are in the reciprocal axes of the conventional cell.", "The remaining notes are on the crystal's structure and ground state.", "Where the moments lie on non-metals, the gap in r²SCAN can be far narrower than a hybrid functional's.", "r²SCAN can choose the wrong magnetic order, or give one to a crystal that really has none."], "caution": "Some of these results are doubtful; see the notes after them.", "structure": {"cell": {"a": 11.059, "c": 10.243}, "sites": [["K", "18f", 0.0576, 0.4818, 0.3231], ["In", "3a", 0, 0, 0], ["F", "18f", 0.0385, 0.1757, 0.8914], ["F", "18f", 0.0697, 0.4928, 0.0546]], "relaxed_in": "r²SCAN", "starting_structure": "a calculated one from the Alexandria database"}, "values": {"refractive_index_at_long_wavelengths": 1.41, "electronic_permittivity": 1.99, "refractive_index_at_589_nm": 1.43, "birefringence_at_long_wavelengths": 0.007, "birefringence_at_589_nm": 0.007, "abbe_number": 27, "onset_of_direct_absorption_at_1_per_μm_eV": 3.65, "onset_above_band_gap_eV": 0.18, "onset_of_direct_absorption_at_10_per_μm_eV": 5.06, "direct_absorption_at_589_nm_per_μm": 0, "efficiency_of_an_ideal_solar_cell_0.5_μm_thick_by_direct_absorption_percent": 0.5}, "ground_state": {"method": "r²SCAN", "program": "dft", "energy_above_hull_meV_per_atom": 36, "magnetic_order": "ferromagnetic", "kind_of_order_is_decided_in_this_method": false}, "notes_on_the_results": {"notes": ["Every transition is moved up by 1.76 eV, which makes the least direct gap 3.48 eV, as in HSE06. That is also its band gap.", "The transition across r²SCAN's least direct gap, at the zone-boundary point k = (0, 1, 0.5), is forbidden or nearly so: its Kane energy 2|p|²/m is under 0.01 eV. The first transition at that point whose mean Kane energy is 1 eV or more lies 1.96 eV higher.", "Some polarisation reaches 1 per μm at 3.62 eV, and at 4.17 eV all of them do, a spread of 0.55 eV. By axis, it is first reached at 4.17 eV across c and 3.62 eV along c. In between, the strongest absorption falls back to 0.59 per μm, at 3.77 eV.", "Up to 10 eV, the mean ε₂, smoothed by 0.1 eV, has peaks of 0.23 at 4.4 eV, 4.2 at 5.3 eV and 0.78 at 9.6 eV.", "The shift exceeds the gap that it corrects, so the strength of the absorption near the edge is uncertain. Where that absorption is strong, the index is uncertain too, even at long wavelengths. In a magnet one shift for all transitions is crude, and those within an ion's own shell, which colour many such crystals, are missing.", "The remaining notes are on the crystal's structure and ground state.", "The magnetic order is undecided, since the lowest states are too close to rank with confidence."]}, "run_times": {"this_property": ["HSE06 single point with band energies (19 atoms, 3×3×3 k-mesh, bands at 3 k-points, spin-polarised): 40 s on 16 vCPUs (AMD EPYC).", "r²SCAN single point with independent-particle optics (19 atoms, 128 k-points, 148 bands, k·p interpolation between the k-points, spin-polarised): 37 s on 16 vCPUs (Intel Xeon).", "r²SCAN single point with independent-particle optics (19 atoms, 128 k-points, 1 k-point for the optics, 30 empty bands, spin-polarised): 39 s on 16 vCPUs (Intel Xeon).", "Together these used 31 vCPU-minutes."]}}